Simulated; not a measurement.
{"formula": "Rb5H4At", "space_group": "C2/m", "property": "relaxed structure and formation energy", "method": {"name": "r²SCAN+rVV10", "program": "our DFT code", "known_error": "On compounds with a large volume per atom in our tests, it missed measured formation enthalpies by 0.06 eV per atom and volumes by 1.7% on average."}, "notes": ["The values with spin–orbit coupling rest on a further run, with no atom moved. All the others leave it out. In our tests on six compounds, our DFT code and VASP differed by 0.01 eV per atom on average in the coupling's effect on the formation energy.", "The hull is built from a list of measured and predicted phases of these elements, in the same method. Most of those were relaxed by a learned potential and then loosely by DFT, which in a few left the potential's cell as it was.", "The formation energy leaves out zero-point energy, which matters with so much hydrogen.", "A label such as Rb1 counts that element's sites, in the structure's order.", "The formation energy is relative to bcc Rb, H₂ molecules and solid At₂ (a calculated form, as the solid has never been made).", "Our list of phases has no other structure of this formula, so none was compared.", "Nearly all the compounds of At from which the hull is built are copies of like elements' compounds, so a missing competing phase is likelier than usual.", "Spin–orbit coupling, left out unless a result names it, is strong in At. In our r²SCAN tests it raised four astatides' formation energies by 0.2 eV per At atom, lowered KAtF₄'s by as much, and narrowed the astatides' gaps by up to 0.9 eV.", "Astatine has no stable isotope, so this crystal is radioactive.", "The gap in r²SCAN+rVV10 is typically 20 to 30% too narrow, by our tests.", "With spin–orbit coupling a gap in r²SCAN+rVV10 is usually too narrow, so it needn't be nearer the real one than the gap without."], "structure": {"cell": {"a": 13.941, "b": 4.402, "c": 11.823, "beta": 116.61}, "sites": [["Rb", "2a", 0, 0, 0], ["Rb", "4i", 0.2088, 0, 0.8322], ["Rb", "4i", 0.3922, 0, 0.664], ["H", "4i", 0.1828, 0, 0.2431], ["H", "4i", 0.4014, 0, 0.0917], ["At", "2c", 0, 0, 0.5]], "relaxed_in": "r²SCAN+rVV10", "before_relaxation": {"source": "a guess, made by putting other elements into another crystal's structure, with its cell estimated from like compounds, by learned potentials and a fit to DFT's volumes", "space_group": "C2/m", "cell": {"a": 14.298, "b": 4.424, "c": 11.811, "beta": 116.18}, "sites": [["Rb", "2a", 0, 0, 0], ["Rb", "4i", 0.2084, 0, 0.8363], ["Rb", "4i", 0.3944, 0, 0.6752], ["H", "4i", 0.182, 0, 0.2342], ["H", "4i", 0.4008, 0, 0.0857], ["At", "2c", 0, 0, 0.5]]}}, "values": {"formation_energy_eV_per_atom": -0.479, "energy_above_hull_meV_per_atom": 47, "band_gap_eV": 3.3, "gap_is_direct": true, "least_direct_gap_eV": 3.3, "density_g_per_cm3": 3.28, "volume_Å3_per_atom": 32.43, "magnetic_order": "none", "formation_energy_with_spin_orbit_eV_per_atom": -0.457, "band_gap_with_spin_orbit_eV": 3.13, "least_direct_gap_with_spin_orbit_eV": 3.2, "dimensions_of_bonding": 3, "is_polar": false, "nearest_neighbours_Å": {"Rb–H": 2.86, "Rb–At": 3.67}, "neighbours": {"Rb1": "6 H (2 at 2.86 and 4 at 3.04 Å) [RbH₆ octahedron]", "Rb2": "5 H (2 at 3.02 and 3 at 3.04 Å) and 1 At at 3.70 Å [RbH₅At octahedron, uneven bonds, angles 87 to 94°]", "Rb3": "3 H (2 at 2.86 and 1 at 3.03 Å) and 2 At at 3.67 Å (At–Rb–At 74°) [distorted RbH₃At₂ square pyramid]", "H1": "5 Rb (3 at 2.86 and 2 at 3.02 Å)", "H2": "6 Rb (1 at 3.03 and 5 at 3.04 Å)", "At": "6 Rb (4 at 3.67 and 2 at 3.70 Å)"}, "shortest_distances_of_other_pairs_Å": {"Rb–Rb": 3.88}, "lowest_mixture_of_other_formulas": [{"formula": "RbH", "space_group": "Fm-3m", "share_of_atoms": 0.8, "formation_energy_eV_per_atom": -0.279, "structure_is_from": "the Materials Project"}, {"formula": "RbAt", "space_group": "Pm-3m", "share_of_atoms": 0.2, "formation_energy_eV_per_atom": -1.516, "structure_is_by_analogy": true}], "energy_above_that_mixture_meV_per_atom": 47}, "notes_on_the_results": {"notes": ["DFT reaches this structure both by itself and after a learned potential has taken the relaxation's first steps. No distortion of lower symmetry was looked for, except any that an order of spins or orbitals brings, so the crystal may be unstable against one.", "The relaxed crystal is itself among the listed phases, one built by analogy with a form of Rb₅H₄I.", "No moments survive from a start with parallel spins.", "The band gap is direct, at Γ."]}, "run_times": {"relaxation_and_ground_state": ["The learned potential PET-MAD, first guess at the structure, which DFT may not use (10 atoms): 11 s on 4 vCPUs (AMD EPYC).", "Our DFT code, r²SCAN+rVV10 single point, 3 runs (10 atoms): from 31 s (20 k-points) to 2.0 min (30 k-points, spin-polarised) on 4 vCPUs (Intel Xeon), summing to 3.8 min.", "Our DFT code, r²SCAN+rVV10 relaxation, 3 runs (10 atoms): from 10 s (30 k-points, 2 steps) to 79 s (30 k-points, 30 steps) on 16 vCPUs, summing to 1.9 min.", "Our DFT code, r²SCAN+rVV10 relaxation, 2 runs (10 atoms, 24 k-points): 48 s (4 steps) and 2.0 min (7 steps) on 4 vCPUs (Intel Xeon).", "Our DFT code, r²SCAN+rVV10 single point with band energies (10 atoms, 30 k-points, bands at 73 k-points): 16 s on 16 vCPUs (Intel Xeon).", "Our DFT code, r²SCAN+rVV10 single point with band energies (10 atoms, 30 k-points, bands at 5 k-points): 32 s on 4 vCPUs (Intel Xeon).", "Our DFT code, r²SCAN+rVV10+SOC single point with band energies, 2 runs (10 atoms, 20 k-points): 39 s (bands at 7 k-points) and 69 s (with a search for the band edges over many further k-points) on 16 vCPUs.", "Together these used 93 vCPU-minutes."]}}